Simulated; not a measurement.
{"formula": "TlEuBr3", "space_group": "Cmcm", "property": "Bader charges", "method": {"name": "r²SCAN+rVV10, with Bader's analysis of the density", "program": "our DFT code", "known_error": "In our tests on over 100 crystals, our DFT code's and VASP's mean charges of an element differed by 0.01 e in the median, and by about 0.3 e at most, in perchlorates, where our DFT code's match a calculation with all the electrons."}, "notes": ["A Bader charge is not an oxidation state: in a salt it's usually smaller, and in an alloy it also counts how the atoms share the space.", "Our own script averages the atoms' charges, and gives any maximum of the density on a bond between two like atoms of a non-metal or metalloid to those atoms.", "The values leave out spin–orbit coupling.", "The remaining notes are on the crystal's structure and ground state.", "r²SCAN can make the volume of a compound of divalent Eu 5% too small.", "r²SCAN puts europium's filled 4f states too high, so the real gap may be much wider than r²SCAN's.", "The ground state's two gaps alone don't show whether spin–orbit coupling has inverted the bands.", "With spin–orbit coupling a gap in r²SCAN+rVV10 is usually too narrow, unless the bands are inverted, so it needn't be nearer the real one than the gap without.", "r²SCAN+rVV10 can choose the wrong magnetic order, or give one to a crystal that really has none."], "caution": "The crystal's structure or ground state is in some doubt; see the notes after the results.", "values": {"mean_charges_e": {"Tl": 0.7, "Eu": 1.53, "Br": -0.74}, "mean_basin_volumes_Å3": {"Tl": 31.5, "Eu": 20.9, "Br": 39.0}}, "structure": {"cell": {"a": 4.388, "b": 13.955, "c": 11.072}, "sites": [["Tl", "4c", 0, 0.2509, 0.25], ["Eu", "4a", 0, 0, 0], ["Br", "4c", 0, 0.9233, 0.25], ["Br", "8f", 0, 0.359, 0.5549]], "relaxed_in": "r²SCAN+rVV10", "starting_structure": "a calculated one, made by putting other elements into a structure from the Materials Project or the Crystallography Open Database and relaxing it with the learned potential PET-OMat"}, "ground_state": {"method": "r²SCAN+rVV10", "program": "our DFT code", "energy_above_hull_meV_per_atom": 32, "magnetic_order": "ferromagnetic", "kind_of_order_is_decided_in_this_method": false}, "notes_on_the_results": {"notes": ["The remaining notes are on the crystal's structure and ground state.", "The magnetic order is undecided, since the lowest states are too close to rank with confidence.", "The gap depends on the order: in r²SCAN+rVV10 and on the same k-points, another state, with opposed spins and no net moment, has a gap that is 0.09 eV wider."]}, "run_times": {"this_property": ["Our DFT code, r²SCAN+rVV10 single point with Bader charges (10 atoms, 160 k-points, spin-polarised): 43 s on 16 vCPUs (Intel Xeon)."]}}